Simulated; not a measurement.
{"title": "Diffusion of Ir through Mo, by vacancies", "series": ["Guests in Mo, on the host's site", "Ir in elemental metals, on the host's site"], "method": "Plane-wave PAW DFT in our DFT code, in a neutral periodic cell of the ideal crystal, of fixed size, at 0 K, with no zero-point energy or spin–orbit coupling. The learned potential PET-OMat-S 1.0 proposed starting structures, and gives none of the values. r²SCAN relaxed them with quicker settings: a 2×2×2 k-mesh, a smearing of 0.2 eV, coarser grids, larger cores for a host's late metals, and plane waves that fade out around 390 eV. r²SCAN's energies are single points at those structures, on a 5×5×5 mesh (interpolated from a coarser one) with that cutoff at 570 eV and a search for lower electronic and magnetic states, and are extrapolated from a smearing of 0.1 eV to none. PBEsol, RPBE and optB86b-vdW gave single points on the coarse mesh, with spin only where r²SCAN has moments and with those structures stretched to each one's own lattice, and take r²SCAN's correction for the mesh.", "search": "The potential found 3 forms and tried 17 paths between them. r²SCAN then made 4 relaxations, screened the saddles that could matter by single points, and made 3 climbing-image elastic bands, from bent starts. No saddle's vibrations were calculated. The search allows one vacancy, within 5.0 Å of the guest, and at most one host atom on a wrong site, so it leaves out clusters of vacancies. This is diffusion through the perfect lattice, while in a real film grain boundaries are often much faster.", "definitions": "The migration barrier is the highest saddle of the lowest path found on which the guest can travel without end, over the defect's lowest form. The pair has to travel as a whole, so the vacancy must also get round the guest, or leave it and come back. A binding energy is positive where the two attract. The activation energies are the highest saddle over the lone guest on its site, with and without the cost of making the vacancy, and hold at low temperature while few guests are paired. But where a vacancy costs less than the binding energy, most guests on these sites are paired in equilibrium, so the one with equilibrium vacancies counts from the pair, and equals the migration barrier. Clusters aren't allowed for. A guest that prefers another sort of site has to pay that difference too. A removed host atom joins the host. A relaxation volume is by how much the defect would swell a free crystal, and directions are on the conventional cell's three axes.", "known_errors": "Against measurements, the main method's activation energies were 7% off on average (0.23 eV, and at worst 32% too low, for Pt in Pt) for self-diffusion in 9 metals, and 6% off on average (0.22 eV, and at worst 17% too high, for Al in Zr) for 14 solutes in Ni, W, Ti and Zr. Differences between guests in one host were off by 0.28 eV, which is 74% of their mean size, and 10 of the 11 over 0.3 eV had the right sign. That misses our mark for the differences. The barrier wasn't checked apart from the other terms. In tests, a final mesh 1.6 times as dense moved 9 barriers by 0.01 eV on average (0.4% of their size, and 0.03 eV at most), and 21 vacancies' formation energies by 0.03 eV on average (1.4% of their size, and 0.13 eV at most). Cells of twice the size moved 14 barriers by 0.09 eV on average (3.0% of their size, and 0.39 eV at most), and 12 vacancies' formation energies by 0.07 eV on average (2.3% of their size, and 0.29 eV at most). VASP in our DFT code's place moved 7 barriers by 0.01 eV on average (0.3% of their size, and 0.02 eV at most), and 4 vacancies' formation energies by 0.01 eV on average (0.3% of their size, and 0.02 eV at most). The search can miss a lower path or form. Of 53 routes that a test searched again, twice as hard and with other potentials, 4 ended with a saddle or a resting form over 0.1 eV lower, and 2 with one that much higher, by up to 23% of the barrier. Binding energies are less sure in proportion. The denser mesh moved 7 of them by 0.03 eV on average (9% of their size, and 0.06 eV at most), and the larger cells moved 10 by 0.04 eV (10%, and 0.14 eV at most).", "host": {"name": "Mo", "structure": "body-centred cubic", "space_group": "Im-3m (229)", "r²SCAN lattice constants, Å": [3.151, 3.151, 3.151], "r²SCAN bulk modulus, GPa": 273, "supercell": "108 sites, at least 13.37 Å from their images"}, "values": {"migration barrier, eV": {"r²SCAN": 1.3, "PBEsol": 1.14, "RPBE": 1.13, "optB86b-vdW": 1.1}, "vacancy's formation energy, eV": {"r²SCAN": 3.11, "PBEsol": 2.98, "RPBE": 2.79, "optB86b-vdW": 2.9}, "activation energy with equilibrium vacancies, eV": {"r²SCAN": 3.79, "PBEsol": 3.59, "RPBE": 3.37, "optB86b-vdW": 3.49}, "binding energy of the lowest pair, eV": {"r²SCAN": 0.61, "PBEsol": 0.53, "RPBE": 0.54, "optB86b-vdW": 0.51}, "activation energy at a fixed concentration of vacancies, eV": {"r²SCAN": 0.68, "PBEsol": 0.61, "RPBE": 0.58, "optB86b-vdW": 0.59}, "r²SCAN binding energy of a pair 4.46 Å apart, partly with the quicker settings, eV": 0.11, "the path's highest hop that moves the guest": {"in which": "the guest moves 2.73 Å", "its top over the lowest pair, eV": {"r²SCAN": 1.17, "PBEsol": 0.99, "RPBE": 0.94, "optB86b-vdW": 0.93}}, "directions": "That barrier is for travel in all three dimensions.", "agreement": "r²SCAN, PBEsol, RPBE and optB86b-vdW put the migration barrier from 1.10 to 1.30 eV, a spread of 15% of r²SCAN's value."}, "rates": {"about": "Each is log₁₀ of a rate in s⁻¹, as ν exp(−E/kT) with that functional's energy. ν is 3 THz, the frequency in a sine-shaped well of the limiting hop's r²SCAN height, length and mass. That leaves out the entropy and the number of equivalent hops, which can add two or more decades, and an error of 0.1 eV is 0.75 decades at 400 °C.", "one pair's passages over the highest saddle": {"100 °C": {"r²SCAN": -5.0, "PBEsol": -2.9, "RPBE": -2.7, "optB86b-vdW": -2.4}, "400 °C": {"r²SCAN": 2.8, "PBEsol": 3.9, "RPBE": 4.0, "optB86b-vdW": 4.2}, "800 °C": {"r²SCAN": 6.4, "PBEsol": 7.1, "RPBE": 7.2, "optB86b-vdW": 7.3}}, "one guest atom's, with equilibrium vacancies": {"100 °C": {"r²SCAN": -38.8, "PBEsol": -36.0, "RPBE": -33.1, "optB86b-vdW": -34.6}, "400 °C": {"r²SCAN": -15.9, "PBEsol": -14.4, "RPBE": -12.8, "optB86b-vdW": -13.6}, "800 °C": {"r²SCAN": -5.3, "PBEsol": -4.4, "RPBE": -3.4, "optB86b-vdW": -3.9}}}, "the lowest form, in r²SCAN": {"form": "The guest is on a site of Mo, 0.0 Å from its centre. Empty site: Mo (2.7 Å from the guest).", "guest's nearest atoms' distances, Å": {"Mo": [2.72, 2.73, 2.73, 2.74, 2.75, 2.75, 2.75, 3.08, 3.09, 3.09, 3.11, 3.11, 3.12]}, "guest's Bader charge, e": -1.34, "guest's Bader volume, Å³": 21.0, "guest's moment, μB": 0.0, "relaxation volume, Å³": -7.8, "atoms around the guest (x y z from it, Å)": "Mo -1.57 1.57 -1.57; Mo 1.59 -1.59 -1.55; Mo -1.55 -1.59 1.59; Mo 1.59 1.56 1.59; Mo -1.58 -1.60 -1.58; Mo 1.60 1.58 -1.58; Mo -1.58 1.58 1.60; Mo 0.02 -3.08 0.02; Mo 3.09 -0.02 0.02; Mo 0.02 -0.02 3.09; Mo 0.00 0.01 -3.11; Mo -3.11 0.01 0.00; Mo 0.00 3.12 0.00"}, "the highest saddle, in r²SCAN": {"on a hop in which": "an atom of Mo moves 2.65 Å", "that atom's nearest atoms' distances, Å": {"Mo": [2.64, 2.64, 2.66, 2.66, 2.74, 3.2, 3.2, 3.26], "Ir": [2.66]}, "guest's nearest atoms' distances, Å": {"Mo": [2.66, 2.68, 2.69, 2.69, 2.69, 2.79, 2.83, 2.83, 3.01, 3.09, 3.09, 3.11, 3.11]}, "guest's Bader charge, e": -1.44, "guest's Bader volume, Å³": 19.8, "guest's moment, μB": 0.0, "relaxation volume, Å³": -7.6, "atoms around the guest (x y z from it, Å)": "Mo 0.92 -2.32 -0.92; Mo -1.59 1.45 1.59; Mo 1.60 1.44 -1.60; Mo -1.60 1.45 -1.61; Mo 1.61 1.45 1.60; Mo -1.52 -1.77 1.52; Mo 1.59 -1.72 1.58; Mo -1.58 -1.72 -1.59; Mo 0.00 3.01 0.00; Mo 0.02 -0.15 -3.08; Mo 3.08 -0.15 -0.02; Mo 0.00 -0.13 3.11; Mo -3.11 -0.13 0.00"}, "path": {"about": "Energies here are r²SCAN's with the quicker settings, over form A, which is the lowest with the final ones. These hops can be repeated without end, and each round advances the guest by 0.91 Å along [1 1 1] on average.", "forms": {"A": {"energy, eV": 0.0, "form": "The guest is on a site of Mo, 0.0 Å from its centre. Empty site: Mo (2.7 Å from the guest)."}, "B": {"energy, eV": 0.29, "form": "The guest is on a site of Mo, 0.03 Å from its centre. Empty site: Mo (3.1 Å from the guest)."}}, "hops": [{"from": "A", "to": "B", "in which": "an atom of Mo moves 2.65 Å", "top, eV": 1.27}, {"from": "B", "to": "A", "in which": "an atom of Mo moves 2.65 Å", "top, eV": 1.27}, {"from": "A", "to": "A", "in which": "the guest moves 2.73 Å", "top, eV": 1.19}]}, "run_times": ["r²SCAN relaxation of the perfect supercell, in our DFT code (108 atoms): 127 s on 16 vCPUs (AMD EPYC).", "r²SCAN single points at the full cutoff, on the fine mesh with a search for lower electronic states, and on the coarse mesh, in our DFT code, 6 runs (107 to 108 atoms): 927 to 1,754 s each on 32 vCPUs (AMD EPYC, Intel Xeon).", "single points in PBEsol, RPBE, optB86b-vdW, in our DFT code, 4 runs (107 to 108 atoms): 327 to 3,840 s each on 8 vCPUs (AMD EPYC, Intel Xeon).", "relaxations of a reference crystal or molecule in each functional, in our DFT code, 4 runs (1 atoms): 8 to 16 s each on 8 vCPUs (AMD EPYC, Intel Xeon).", "a search for forms and paths with the learned potential PET-OMat-S 1.0, which only proposes structures (107 atoms): 140 s on 8 vCPUs (AMD EPYC).", "a stretch of the search for the lowest path, which is many r²SCAN relaxations and elastic bands, in our DFT code, 2 runs (107 atoms): 731 to 3,170 s each on 16 vCPUs (AMD EPYC, Intel Xeon).", "a search for single sites' forms with the learned potential PET-OMat-S 1.0, which only proposes structures, 2 runs (107 to 108 atoms): 40 to 127 s each on 4 vCPUs (AMD EPYC, Intel Xeon).", "r²SCAN relaxations of one site, in our DFT code, 2 runs (107 to 108 atoms): 197 to 966 s each on 8 vCPUs (AMD EPYC, Intel Xeon)."]}